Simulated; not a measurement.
{"material": "amorphous Al₀.₇Sc₀.₃O₁.₅ on monolayer MoTe₂", "family": "amorphous insulators on monolayer channels", "design": {"channel": "MoTe2", "host": "Al", "guest": "Sc", "share": 0.3, "nitrogen": 0}, "what": "one periodic stack of amorphous Al₀.₇Sc₀.₃O₁.₅ and monolayer MoTe₂, with two interfaces", "formula": "Al45Mo12Sc19H8O100Te24", "method": "A stack is periodic, with one perfect trigonal prismatic sheet of 12 formula units between the two faces of a film of the insulator. The film was melted and quenched alone by the learned potential PET-MAD, with every mass set to 25 u, and four hydrogens on each face, which extra anions balance (two H₂O in an oxide). Restraints kept it within 21 Å, the anions apart, and each hydrogen on an anion near its face. That potential, with D3's dispersion, laid the sheet on the film and set the stack's height. Then r²SCAN+rVV10 relaxed its atoms for up to about eight steps at Γ, and r²SCAN at one other k-point lined up the sheet and the film's middle by the potentials at their atoms. The insulator's edges are medians over 6 cells of the glass alone, which PET-MAD quenched and r²SCAN relaxed. They are from PBE0 with 1/ε∞ of exact exchange, in one snapshot of PET-MAD's zero-point and 300 K vibrations. The sheet is cut from the 2H crystal, as r²SCAN+rVV10 relaxes that. Its edges are the free sheet's in HSE06, each moved as spin–orbit coupling moves r²SCAN's. The code is our DFT code, but for the crystal, the spin–orbit shifts and the glass's ε∞, which are VASP's.", "check_against_measurements": {"summary": "This method failed its check, against 20 barriers for holes by photoemission on MoS₂ and WS₂ of one or more layers. A change of insulator was 1.31 eV off (root mean square), where 0.5 was allowed and predicting no change gives 1.28. The values were 1.0 eV off, and the worst, one each of TiO₂ and ZnO, 2.5 eV. Three changes of channel on silica were 0.95 eV off, against 0.57. Six conduction edges by internal photoemission were from 0.4 eV too low to 1.4 eV too high. These figures are from before hydrogen was tethered to the anions in the melt. The channel's gap, which the barrier for electrons subtracts, is unchecked, as are the density, the permittivity and the bonds.", "properties": {}}, "caveats": ["The barriers rest on the dipoles of the film's faces, which the potential and the assumed amount of hydrogen set, and the standard errors leave that out. The potential feels no long-range field, and nothing keeps a film unpolarised. So a stack's barriers are for the film's middle, between faces whose own can differ by 2 eV. An insulator that is grown on a sheet may meet it quite differently, and its screening of the sheet's gap isn't included.", "A stack has a gap if r²SCAN gives it over 0.3 eV at its one k-point. The others are averaged in, and the mean is unsound if they are the majority.", "By our own rule, a cell is partly crystallised if its cations' strongest Bragg peak is over half a perfect crystal's. Glassy ones have 0.15 to 0.4 of it, and some lie between.", "The hybrid's gaps of these glasses can miss those of real films by about 2 eV either way. Silica's is 9.9 eV against a measured 8.9 (Afanas'ev and Stesmans, 2000).", "The quick quench leaves defects in some films, such as molecules of water, or silicon with under four anions."], "this_stack": {"electron_barrier_ev": 1.711, "hole_barrier_ev": 3.693, "r2scan_gap_at_one_k_point_ev": 1.521}, "mean_of_all_stacks": {"electron_barrier_ev": 1.855, "hole_barrier_ev": 3.55, "percent_with_a_gap": 100.0}, "partly_crystallised": false, "strongest_bragg_peak_of_the_cations": 0.17, "closest_pair_across_without_hydrogen": {"atoms": "Te–O", "angstrom": 3.11}, "hydrogens_on_no_anion": 0, "quench_ps": 14.7, "structure_from_learned_potential": {"lattice_angstrom": [[12.271, 0.0, 0.0], [-6.135, 10.627, 0.0], [0.0, 0.0, 27.336]], "sites_fractional": [["Mo", 0.1747, 0.6645, 0.0613], ["Te", 0.8381, 0.3282, 0.9981], ["Te", 0.8408, 0.3312, 0.1281], ["Mo", 0.3417, 0.9982, 0.0613], ["Te", 0.0073, 0.6638, 0.9961], ["Te", 0.0094, 0.666, 0.1275], ["Mo", 0.1743, 0.1659, 0.0607], ["Te", 0.8409, 0.8309, 0.996], ["Te", 0.8412, 0.8311, 0.127], ["Mo", 0.3416, 0.4976, 0.0617], ["Te", 0.007, 0.1651, 0.9954], ["Te", 0.0081, 0.1645, 0.127], ["Mo", 0.5092, 0.831, 0.0608], ["Te", 0.1745, 0.497, 0.9961], ["Te", 0.175, 0.4986, 0.1272], ["Mo", 0.5079, 0.3306, 0.0622], ["Te", 0.1742, 0.9975, 0.9956], ["Te", 0.1752, 0.0003, 0.1258], ["Mo", 0.6744, 0.6635, 0.0617], ["Te", 0.3422, 0.3318, 0.9956], ["Te", 0.3405, 0.3305, 0.1273], ["Mo", 0.841, 0.9985, 0.0616], ["Te", 0.5077, 0.6628, 0.9956], ["Te", 0.5081, 0.6649, 0.1271], ["Mo", 0.672, 0.1629, 0.063], ["Te", 0.3411, 0.8307, 0.9956], ["Te", 0.3435, 0.8314, 0.1262], ["Mo", 0.8411, 0.4984, 0.0625], ["Te", 0.5083, 0.1646, 0.9962], ["Te", 0.5056, 0.1632, 0.1287], ["Mo", 0.0078, 0.8313, 0.0614], ["Te", 0.6748, 0.4969, 0.9963], ["Te", 0.674, 0.4975, 0.1281], ["Mo", 0.008, 0.3312, 0.062], ["Te", 0.6749, 0.9992, 0.9959], ["Te", 0.6734, 0.9963, 0.1279], ["Al", 0.5419, 0.4711, 0.552], ["O", 0.5065, 0.7148, 0.4802], ["Al", 0.5712, 0.8131, 0.537], ["O", 0.957, 0.4289, 0.45], ["O", 0.1498, 0.3239, 0.5687], ["O", 0.4848, 0.116, 0.609], ["O", 0.8204, 0.9183, 0.7821], ["Al", 0.3587, 0.0155, 0.5677], ["O", 0.3144, 0.6714, 0.6662], ["Al", 0.1243, 0.4119, 0.5241], ["O", 0.733, 0.8304, 0.3118], ["Al", 0.1959, 0.788, 0.4482], ["O", 0.6813, 0.9639, 0.4384], ["Al", 0.7661, 0.2389, 0.7862], ["O", 0.0677, 0.5745, 0.8085], ["O", 0.2041, 0.5885, 0.3252], ["O", 0.345, 0.1241, 0.7781], ["O", 0.5749, 0.4952, 0.4866], ["O", 0.4637, 0.602, 0.3189], ["O", 0.5512, 0.1705, 0.7096], ["O", 0.7902, 0.5237, 0.8258], ["O", 0.2201, 0.7808, 0.3862], ["O", 0.7062, 0.3593, 0.6419], ["Al", 0.0086, 0.4398, 0.8474], ["Sc", 0.9058, 0.9132, 0.5672], ["Al", 0.6773, 0.3301, 0.705], ["O", 0.063, 0.1512, 0.6647], ["O", 0.8391, 0.1397, 0.5015], ["O", 0.461, 0.3907, 0.3555], ["Al", 0.1873, 0.6818, 0.6953], ["O", 0.8366, 0.0278, 0.5974], ["Sc", 0.9344, 0.0918, 0.7381], ["Al", 0.5137, 0.0591, 0.665], ["Al", 0.9245, 0.2733, 0.4587], ["O", 0.615, 0.3547, 0.2655], ["Al", 0.8004, 0.9836, 0.4804], ["Al", 0.3674, 0.6776, 0.3267], ["O", 0.6213, 0.794, 0.6114], ["O", 0.3552, 0.7611, 0.2626], ["Al", 0.2343, 0.9327, 0.6642], ["Al", 0.497, 0.9872, 0.3317], ["O", 0.7289, 0.8444, 0.5174], ["O", 0.8341, 0.5047, 0.5214], ["O", 0.0556, 0.5363, 0.7008], ["O", 0.9375, 0.3192, 0.6395], ["O", 0.2547, 0.1926, 0.4732], ["O", 0.7653, 0.0991, 0.7661], ["O", 0.5963, 0.9672, 0.5395], ["O", 0.8185, 0.3407, 0.3094], ["O", 0.9621, 0.5702, 0.358], ["Al", 0.9888, 0.5465, 0.4961], ["Al", 0.1627, 0.2948, 0.6963], ["O", 0.9333, 0.7493, 0.7435], ["Al", 0.6524, 0.2512, 0.2958], ["O", 0.1923, 0.2205, 0.8516], ["Al", 0.4177, 0.8297, 0.7808], ["Sc", 0.8553, 0.398, 0.3844], ["O", 0.7826, 0.9653, 0.6962], ["O", 0.3894, 0.0783, 0.5116], ["O", 0.3751, 0.6989, 0.822], ["O", 0.4166, 0.7217, 0.5642], ["O", 0.245, 0.5559, 0.5036], ["O", 0.4939, 0.5896, 0.7062], ["O", 0.2163, 0.9794, 0.6024], ["O", 0.2838, 0.5206, 0.7548], ["O", 0.5464, 0.8149, 0.757], ["O", 0.2316, 0.8809, 0.2113], ["Al", 0.2177, 0.1098, 0.7474], ["O", 0.5949, 0.6469, 0.3956], ["O", 0.3253, 0.1023, 0.3902], ["O", 0.9714, 0.8121, 0.833], ["O", 0.9573, 0.7842, 0.5364], ["Al", 0.8386, 0.6286, 0.5549], ["Al", 0.3963, 0.3527, 0.4749], ["O", 0.6529, 0.6272, 0.7779], ["Al", 0.3411, 0.5547, 0.6927], ["Al", 0.7143, 0.9479, 0.639], ["O", 0.9615, 0.8598, 0.6278], ["O", 0.8197, 0.7148, 0.4448], ["O", 0.3304, 0.7913, 0.4728], ["O", 0.0344, 0.6836, 0.4584], ["Al", 0.6283, 0.5754, 0.7173], ["Sc", 0.9152, 0.7192, 0.6696], ["Sc", 0.6189, 0.4461, 0.8037], ["O", 0.3751, 0.3901, 0.5356], ["Al", 0.9621, 0.3753, 0.7017], ["O", 0.6274, 0.2565, 0.7963], ["Sc", 0.4839, 0.837, 0.4193], ["O", 0.9547, 0.9966, 0.4828], ["O", 0.528, 0.0231, 0.3958], ["Sc", 0.9459, 0.643, 0.8011], ["O", 0.0043, 0.4909, 0.9059], ["Sc", 0.1961, 0.9202, 0.3598], ["Al", 0.4563, 0.2526, 0.3827], ["Al", 0.3134, 0.3761, 0.5984], ["Al", 0.6093, 0.2661, 0.5938], ["Al", 0.2876, 0.7179, 0.5316], ["Al", 0.6755, 0.1057, 0.4227], ["Sc", 0.6623, 0.3733, 0.4772], ["Sc", 0.8758, 0.4102, 0.595], ["O", 0.3119, 0.8513, 0.5756], ["O", 0.8306, 0.2167, 0.4047], ["O", 0.0097, 0.832, 0.3832], ["Sc", 0.2653, 0.3574, 0.8071], ["Al", 0.6997, 0.9365, 0.7545], ["O", 0.1929, 0.931, 0.4545], ["O", 0.297, 0.238, 0.6209], ["Al", 0.6229, 0.6513, 0.6201], ["O", 0.4779, 0.2783, 0.4468], ["O", 0.2403, 0.2643, 0.7424], ["Al", 0.1213, 0.6604, 0.3418], ["O", 0.2023, 0.0421, 0.6884], ["Al", 0.6006, 0.4237, 0.3186], ["O", 0.0741, 0.2974, 0.4762], ["O", 0.3647, 0.4513, 0.4368], ["O", 0.1703, 0.4558, 0.8426], ["Al", 0.6926, 0.1251, 0.5253], ["O", 0.886, 0.3057, 0.8274], ["Al", 0.634, 0.6829, 0.3318], ["Al", 0.2705, 0.8471, 0.2683], ["O", 0.4786, 0.8354, 0.3446], ["O", 0.6097, 0.0964, 0.2938], ["O", 0.3719, 0.6389, 0.3982], ["O", 0.1211, 0.6644, 0.5391], ["O", 0.5837, 0.354, 0.552], ["O", 0.8149, 0.3348, 0.7295], ["O", 0.6954, 0.6245, 0.5665], ["O", 0.9181, 0.6132, 0.6076], ["O", 0.6311, 0.4347, 0.7285], ["O", 0.1296, 0.7773, 0.3014], ["Sc", 0.6528, 0.6737, 0.464], ["Sc", 0.9863, 0.1969, 0.6084], ["O", 0.2549, 0.42, 0.6568], ["O", 0.7292, 0.2414, 0.5692], ["O", 0.0661, 0.0787, 0.5737], ["O", 0.1246, 0.7698, 0.6634], ["O", 0.0309, 0.2899, 0.7276], ["O", 0.4471, 0.4574, 0.8168], ["Al", 0.2242, 0.6033, 0.7939], ["Al", 0.3578, 0.5855, 0.4587], ["Al", 0.1639, 0.0938, 0.6286], ["O", 0.0538, 0.0256, 0.7626], ["O", 0.3517, 0.9667, 0.3114], ["O", 0.3686, 0.9249, 0.674], ["O", 0.2615, 0.7383, 0.7528], ["Sc", 0.8567, 0.6472, 0.3813], ["O", 0.9941, 0.4243, 0.5415], ["O", 0.6644, 0.1956, 0.473], ["O", 0.4749, 0.9852, 0.7875], ["Al", 0.9338, 0.873, 0.7796], ["O", 0.4835, 0.5095, 0.6079], ["Sc", 0.0943, 0.7778, 0.5831], ["Sc", 0.1065, 0.1655, 0.5066], ["O", 0.5967, 0.286, 0.3531], ["O", 0.7576, 0.4654, 0.4172], ["Sc", 0.4283, 0.8183, 0.6239], ["Sc", 0.9961, 0.8435, 0.4566], ["Al", 0.4387, 0.522, 0.3786], ["O", 0.7063, 0.5864, 0.3274], ["Al", 0.4853, 0.1253, 0.7734], ["Al", 0.3214, 0.094, 0.4582], ["O", 0.7231, 0.6552, 0.6673], ["O", 0.5922, 0.9798, 0.6487], ["Sc", 0.4882, 0.6286, 0.785], ["H", 0.1466, 0.8643, 0.2137], ["H", 0.7058, 0.8906, 0.307], ["H", 0.3169, 0.6961, 0.2381], ["H", 0.8662, 0.4128, 0.2888], ["H", 0.2088, 0.1543, 0.86], ["H", 0.2106, 0.4861, 0.874], ["H", 0.9202, 0.4478, 0.9188], ["H", 0.9563, 0.8284, 0.8658]]}, "structure_after_r2scan": {"lattice_angstrom": [[12.271, 0.0, 0.0], [-6.135, 10.627, 0.0], [0.0, 0.0, 27.336]], "sites_fractional": [["Mo", 0.1892, 0.6974, 0.0445], ["Te", 0.8535, 0.3618, 0.9819], ["Te", 0.8554, 0.3635, 0.1098], ["Mo", 0.3571, 0.0326, 0.0445], ["Te", 0.0237, 0.7012, 0.9797], ["Te", 0.0246, 0.6991, 0.1112], ["Mo", 0.1876, 0.1969, 0.0443], ["Te", 0.8571, 0.8647, 0.9795], ["Te", 0.8549, 0.8645, 0.1094], ["Mo", 0.3581, 0.533, 0.0444], ["Te", 0.0233, 0.1987, 0.9778], ["Te", 0.0227, 0.1973, 0.1108], ["Mo", 0.5263, 0.8636, 0.0431], ["Te", 0.1909, 0.5313, 0.9792], ["Te", 0.1911, 0.532, 0.1105], ["Mo", 0.5254, 0.3635, 0.0447], ["Te", 0.1896, 0.0315, 0.9787], ["Te", 0.191, 0.033, 0.1105], ["Mo", 0.6875, 0.6947, 0.044], ["Te", 0.3573, 0.3643, 0.9793], ["Te", 0.3569, 0.3645, 0.1096], ["Mo", 0.8566, 0.0341, 0.0441], ["Te", 0.5235, 0.6962, 0.9773], ["Te", 0.524, 0.6981, 0.1102], ["Mo", 0.6847, 0.1931, 0.0452], ["Te", 0.3568, 0.8646, 0.9787], ["Te", 0.36, 0.8644, 0.109], ["Mo", 0.8566, 0.5343, 0.0452], ["Te", 0.5226, 0.197, 0.9783], ["Te", 0.5216, 0.1964, 0.1116], ["Mo", 0.025, 0.866, 0.0453], ["Te", 0.6901, 0.5297, 0.9782], ["Te", 0.6893, 0.5311, 0.111], ["Mo", 0.0254, 0.3637, 0.0449], ["Te", 0.6902, 0.032, 0.9776], ["Te", 0.6888, 0.029, 0.1106], ["Al", 0.5402, 0.4697, 0.557], ["O", 0.5, 0.7134, 0.4781], ["Al", 0.5623, 0.8149, 0.5316], ["O", 0.9563, 0.4251, 0.455], ["O", 0.1435, 0.3114, 0.5725], ["O", 0.485, 0.1112, 0.6128], ["O", 0.8183, 0.9035, 0.789], ["Al", 0.359, 0.0083, 0.5717], ["O", 0.3132, 0.6574, 0.6674], ["Al", 0.1205, 0.4051, 0.5291], ["O", 0.7305, 0.8248, 0.3138], ["Al", 0.1905, 0.7833, 0.4509], ["O", 0.6791, 0.9597, 0.442], ["Al", 0.76, 0.2237, 0.7933], ["O", 0.0567, 0.5435, 0.7968], ["O", 0.2004, 0.5873, 0.3256], ["O", 0.3426, 0.1147, 0.7822], ["O", 0.5747, 0.4956, 0.4915], ["O", 0.4596, 0.5983, 0.3201], ["O", 0.5487, 0.1586, 0.7149], ["O", 0.7804, 0.508, 0.8303], ["O", 0.2173, 0.7795, 0.3887], ["O", 0.7052, 0.3497, 0.6482], ["Al", 0.0028, 0.4297, 0.8443], ["Sc", 0.9001, 0.9005, 0.5726], ["Al", 0.6744, 0.3176, 0.7111], ["O", 0.061, 0.1409, 0.6691], ["O", 0.8365, 0.1356, 0.5061], ["O", 0.4553, 0.3866, 0.3587], ["Al", 0.1809, 0.6634, 0.6953], ["O", 0.8304, 0.0102, 0.6032], ["Sc", 0.9338, 0.0797, 0.7467], ["Al", 0.5136, 0.0523, 0.6683], ["Al", 0.922, 0.2685, 0.4628], ["O", 0.6102, 0.3496, 0.2697], ["Al", 0.7974, 0.9794, 0.4848], ["Al", 0.3634, 0.6744, 0.3255], ["O", 0.6106, 0.7799, 0.6279], ["O", 0.3558, 0.7627, 0.2642], ["Al", 0.2347, 0.9223, 0.6683], ["Al", 0.4938, 0.9841, 0.3348], ["O", 0.719, 0.8372, 0.5207], ["O", 0.8309, 0.5025, 0.5242], ["O", 0.0462, 0.5176, 0.6918], ["O", 0.9243, 0.2937, 0.6448], ["O", 0.2521, 0.1886, 0.4779], ["O", 0.7608, 0.0845, 0.7745], ["O", 0.5913, 0.9672, 0.5407], ["O", 0.816, 0.3401, 0.3143], ["O", 0.9623, 0.5696, 0.3608], ["Al", 0.9856, 0.5432, 0.5006], ["Al", 0.1573, 0.2843, 0.7012], ["O", 0.9325, 0.731, 0.7524], ["Al", 0.6502, 0.249, 0.3], ["O", 0.1678, 0.1984, 0.8515], ["Al", 0.4124, 0.8145, 0.7828], ["Sc", 0.8574, 0.3977, 0.3887], ["O", 0.7854, 0.9601, 0.7037], ["O", 0.3876, 0.0735, 0.5157], ["O", 0.366, 0.6827, 0.8237], ["O", 0.4216, 0.7208, 0.5649], ["O", 0.242, 0.5499, 0.5082], ["O", 0.492, 0.574, 0.7114], ["O", 0.2144, 0.9692, 0.6066], ["O", 0.2777, 0.5031, 0.7563], ["O", 0.5447, 0.8022, 0.7616], ["O", 0.2538, 0.8891, 0.2093], ["Al", 0.2128, 0.0957, 0.7521], ["O", 0.5882, 0.6426, 0.3974], ["O", 0.3221, 0.0978, 0.3949], ["O", 0.9651, 0.7997, 0.8426], ["O", 0.9511, 0.7749, 0.5407], ["Al", 0.8329, 0.6199, 0.5609], ["Al", 0.3933, 0.3501, 0.4791], ["O", 0.6452, 0.6114, 0.7844], ["Al", 0.3415, 0.5422, 0.6948], ["Al", 0.7126, 0.9368, 0.6473], ["O", 0.9586, 0.846, 0.6328], ["O", 0.8153, 0.7145, 0.4458], ["O", 0.3238, 0.7827, 0.4752], ["O", 0.0293, 0.6782, 0.4612], ["Al", 0.6274, 0.5619, 0.7238], ["Sc", 0.916, 0.7075, 0.6769], ["Sc", 0.6092, 0.4287, 0.81], ["O", 0.3735, 0.3877, 0.5398], ["Al", 0.955, 0.3593, 0.7058], ["O", 0.6211, 0.2399, 0.8027], ["Sc", 0.4754, 0.8297, 0.4202], ["O", 0.9495, 0.9897, 0.4876], ["O", 0.5241, 0.0168, 0.3993], ["Sc", 0.9463, 0.6274, 0.8169], ["O", 0.9918, 0.5359, 0.8849], ["Sc", 0.1939, 0.9188, 0.361], ["Al", 0.4524, 0.2497, 0.3871], ["Al", 0.3102, 0.365, 0.6025], ["Al", 0.6087, 0.2636, 0.5984], ["Al", 0.2851, 0.7141, 0.5353], ["Al", 0.673, 0.1012, 0.4258], ["Sc", 0.6621, 0.373, 0.4814], ["Sc", 0.8786, 0.4039, 0.6032], ["O", 0.3133, 0.8442, 0.5793], ["O", 0.8292, 0.2134, 0.4086], ["O", 0.0102, 0.8292, 0.3865], ["Sc", 0.2545, 0.3422, 0.8114], ["Al", 0.6988, 0.9235, 0.7617], ["O", 0.188, 0.9257, 0.4607], ["O", 0.2941, 0.2256, 0.6226], ["Al", 0.6181, 0.6409, 0.6289], ["O", 0.4763, 0.2782, 0.451], ["O", 0.2312, 0.2485, 0.747], ["Al", 0.1201, 0.6609, 0.3429], ["O", 0.2001, 0.0305, 0.6925], ["Al", 0.5956, 0.4193, 0.3221], ["O", 0.0707, 0.2915, 0.4807], ["O", 0.3621, 0.448, 0.4403], ["O", 0.1629, 0.4474, 0.8461], ["Al", 0.6904, 0.1255, 0.5284], ["O", 0.8774, 0.2878, 0.836], ["Al", 0.6289, 0.6777, 0.3338], ["Al", 0.2707, 0.8498, 0.2681], ["O", 0.4725, 0.8304, 0.3464], ["O", 0.6119, 0.0954, 0.2998], ["O", 0.3623, 0.6291, 0.3991], ["O", 0.1181, 0.6612, 0.5422], ["O", 0.5839, 0.3535, 0.5572], ["O", 0.8108, 0.3202, 0.7361], ["O", 0.6928, 0.621, 0.574], ["O", 0.9148, 0.6038, 0.6126], ["O", 0.6253, 0.4194, 0.7349], ["O", 0.1306, 0.7793, 0.3026], ["Sc", 0.648, 0.6705, 0.4655], ["Sc", 0.9799, 0.1806, 0.6129], ["O", 0.2507, 0.4057, 0.6605], ["O", 0.729, 0.2419, 0.5722], ["O", 0.061, 0.0654, 0.5783], ["O", 0.1235, 0.7598, 0.667], ["O", 0.0267, 0.2791, 0.7336], ["O", 0.4354, 0.4407, 0.8215], ["Al", 0.2193, 0.5872, 0.7932], ["Al", 0.3486, 0.5797, 0.4603], ["Al", 0.1619, 0.0829, 0.6328], ["O", 0.0492, 0.0066, 0.7673], ["O", 0.3506, 0.9661, 0.3135], ["O", 0.3701, 0.9157, 0.6765], ["O", 0.2588, 0.7218, 0.7525], ["Sc", 0.856, 0.6455, 0.3838], ["O", 0.9934, 0.4217, 0.5478], ["O", 0.6641, 0.1948, 0.4755], ["O", 0.4636, 0.9679, 0.7918], ["Al", 0.9303, 0.8551, 0.787], ["O", 0.479, 0.5002, 0.6137], ["Sc", 0.0897, 0.7711, 0.5876], ["Sc", 0.1032, 0.1591, 0.5119], ["O", 0.5924, 0.2829, 0.3575], ["O", 0.7582, 0.4637, 0.4208], ["Sc", 0.4359, 0.8097, 0.6279], ["Sc", 0.9915, 0.838, 0.4608], ["Al", 0.4312, 0.5182, 0.3808], ["O", 0.7024, 0.5821, 0.3308], ["Al", 0.4801, 0.1109, 0.7781], ["Al", 0.3168, 0.0881, 0.4629], ["O", 0.723, 0.641, 0.6741], ["O", 0.5962, 0.9778, 0.6523], ["Sc", 0.4824, 0.6131, 0.7897], ["H", 0.1924, 0.9146, 0.2042], ["H", 0.7087, 0.8886, 0.3083], ["H", 0.3379, 0.716, 0.2341], ["H", 0.8663, 0.4098, 0.293], ["H", 0.1769, 0.1385, 0.8711], ["H", 0.2038, 0.4808, 0.8775], ["H", 0.9203, 0.4956, 0.9068], ["H", 0.9477, 0.8195, 0.8747]]}, "definitions": "The barrier for holes is the channel's valence edge less the insulator's, and that for electrons is the insulator's conduction edge less the channel's. By our own rule, the glass's valence edge passes over one filled level for every 20 anions, which in oxides usually puts it 0.2 to 0.7 eV under the highest, and with nitrogen can put it further. Its conduction edge passes over up to as many empty levels that are spread over fewer than ten atoms.", "run_times": ["r²SCAN and HSE06 on the channel in our DFT code, 2 runs (3 to 12 atoms): 17 to 235 s each on 16 vCPUs (AMD EPYC, Intel Xeon).", "melt, quench and vibrations of the glass with PET-MAD, 6 runs (115 atoms): 1,125 to 2,298 s each on 4 vCPUs (AMD EPYC, Intel Xeon).", "r²SCAN relaxation of the glass in our DFT code, 6 runs (115 atoms): 76 to 217 s each on 16 vCPUs (AMD EPYC, Intel Xeon).", "levels of the glass in our DFT code, once with HSE06 and twice with dielectric-dependent PBE0, 6 runs (115 atoms): 185 to 466 s each on 16 vCPUs (AMD EPYC, Intel Xeon).", "melt and quench of the film with PET-MAD, 16 runs (172 atoms): 2,615 to 3,579 s each on 4 vCPUs (AMD EPYC).", "relaxation of the sheet on the film with PET-MAD and D3, 16 runs (208 atoms): 387 to 1,013 s each on 4 vCPUs (AMD EPYC, Intel Xeon).", "r²SCAN+rVV10 relaxation of the stack in our DFT code, 16 runs (208 atoms): 104 to 449 s each on 16 vCPUs (AMD EPYC, Intel Xeon)."]}